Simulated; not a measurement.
{"formula": "Zn2TeS", "space_group": "P-4m2", "property": "phonon spectrum", "method": {"name": "harmonic phonons by finite displacements in r²SCAN", "program": "The DFT code for the forces and phonopy 4.13 for the interpolation, with our own scripts for the force constants and sums", "known_error": "In our tests of r²SCAN on insulators without moments, the highest optical frequency at Γ, without any longitudinal shift, was typically 1.3% from the measured one (91 crystals) and the entropy at 298 K 1.2% (62), with nine in ten within about 6 and 4%, but one soft polar mode was 30% too low."}, "notes": ["The force constants are from frozen waves at 10 distinct wavevectors, on a superlattice that is at least 16 Å across.", "The LO–TO splitting is from Born charges and ε∞ found by perturbation theory with r²SCAN.", "The optical frequencies at Γ are without the shift of the longitudinal modes.", "The sums over the modes are given whether or not the crystal survives to each temperature, and leave out anharmonicity and thermal expansion.", "An instability between the calculated wavevectors could be missed, as could a weak one to a uniform strain.", "The Debye temperature is that of a Debye spectrum with the same mean frequency, and can lie far from the usual one, which rests on the sound waves.", "The dispersion's lines are in the reciprocal axes of the conventional cell, and run from Γ up to the wave that doubles the primitive cell. A point with * is interpolated, which is least sure for the lowest branches, and can make a real mode imaginary. At ζ = 0 the longitudinal modes have their shift for that direction.", "The values leave out spin–orbit coupling.", "The remaining notes are on the crystal's structure and ground state.", "The gap in r²SCAN is typically 20 to 30% too narrow, by our tests.", "With spin–orbit coupling a gap in r²SCAN is usually too narrow, so it needn't be nearer the real one than the gap without."], "structure": {"cell": {"a": 4.081, "c": 5.728}, "sites": [["Zn", "2g", 0, 0.5, 0.2813], ["Te", "1a", 0, 0, 0], ["S", "1c", 0.5, 0.5, 0.5]], "relaxed_in": "r²SCAN", "starting_structure": "a calculated one from the Open Quantum Materials Database"}, "values": {"has_imaginary_modes": false, "highest_frequency_cm-1": 298, "optical_frequencies_at_gamma_cm-1": [71, 71, 180, 191, 191, 191, 251, 251, 263], "highest_longitudinal_frequency_at_gamma_cm-1": 295, "frequencies_at_zone_boundary_cm-1": {"R": [47, 51, 58, 61, 157, 174, 191, 192, 196, 250, 266, 271], "Z": [51, 51, 71, 71, 97, 135, 188, 188, 214, 255, 255, 298], "X": [53, 71, 82, 84, 136, 152, 189, 190, 196, 252, 274, 293], "M": [66, 71, 71, 73, 183, 183, 185, 188, 201, 269, 269, 269], "A": [80, 80, 86, 99, 167, 177, 177, 179, 191, 274, 278, 278]}, "dispersion_cm-1": {"(ζ, 0, 0)": {"ζ = 0": [0, 0, 0, 71, 71, 180, 191, 191, 201, 251, 263, 292], "ζ = 1/8*": [18, 29, 47, 72, 79, 178, 187, 191, 202, 251, 263, 293], "ζ = 1/4*": [35, 54, 72, 80, 96, 172, 182, 190, 202, 252, 266, 294], "ζ = 3/8*": [47, 72, 73, 87, 120, 162, 186, 189, 199, 252, 271, 293], "ζ = 1/2": [53, 71, 82, 84, 136, 152, 189, 190, 196, 252, 274, 293]}, "(ζ, ζ, 0)": {"ζ = 0": [0, 0, 0, 71, 71, 180, 191, 191, 201, 251, 263, 292], "ζ = 1/8*": [35, 36, 59, 77, 85, 176, 183, 192, 202, 249, 269, 291], "ζ = 1/4": [58, 61, 83, 87, 121, 173, 174, 191, 202, 253, 277, 288], "ζ = 3/8*": [67, 70, 77, 80, 159, 178, 182, 190, 201, 260, 277, 278], "ζ = 1/2": [66, 71, 71, 73, 183, 183, 185, 188, 201, 269, 269, 269]}, "(0, 0, ζ)": {"ζ = 0": [0, 0, 0, 71, 71, 191, 191, 191, 193, 251, 251, 295], "ζ = 1/8*": [15, 15, 30, 72, 72, 179, 191, 191, 203, 251, 251, 296], "ζ = 1/4*": [31, 31, 58, 73, 73, 162, 190, 190, 210, 252, 252, 296], "ζ = 3/8*": [44, 44, 72, 72, 84, 145, 188, 188, 213, 254, 254, 297], "ζ = 1/2": [51, 51, 71, 71, 97, 135, 188, 188, 214, 255, 255, 298]}}, "density_of_states": {"bin_width_cm-1": 20, "percent_of_modes": [0, 1, 7, 18, 8, 1, 2, 5, 7, 22, 3, 0, 7, 12, 6]}, "mean_frequency_cm-1": 163, "mean_frequency_by_element_cm-1": {"Zn": 141, "Te": 124, "S": 246}, "debye_temperature_of_the_mean_frequency_K": 312, "widest_gap_cm-1": 36, "branch_groups": [{"branches": 9, "range_cm-1": [0, 214], "kinetic_energy_percent": {"Zn": 62, "Te": 33}}, {"branches": 3, "range_cm-1": [250, 298], "kinetic_energy_percent": {"S": 85, "Zn": 14}}], "zero_point_energy_meV_per_atom": 30.3, "vibrational_free_energy_meV_per_atom": {"50 K": 29, "100 K": 25, "200 K": 4, "298 K": -28, "600 K": -168, "1000 K": -414}, "vibrational_entropy_J_per_K_mol_atoms": {"50 K": 4.8, "100 K": 13.1, "200 K": 26.5, "298 K": 35.5, "600 K": 52.4, "1000 K": 65.0}, "isochoric_heat_capacity_J_per_K_mol_atoms": {"50 K": 8.2, "100 K": 16.0, "200 K": 21.8, "298 K": 23.4, "600 K": 24.6, "1000 K": 24.8}, "isochoric_specific_heat_at_298_K_J_per_g_K": 0.323, "mean_on_site_force_constant_N_per_m": {"Zn": 92, "Te": 144, "S": 122}, "rms_displacement_along_one_axis_at_298_K_Å": {"Zn": 0.115, "Te": 0.098, "S": 0.098}, "rms_displacement_along_one_axis_at_0_K_Å": {"Zn": 0.049, "Te": 0.038, "S": 0.051}, "rms_displacement_by_axis_at_298_K_Å": {"Zn": {"c": 0.114, "perpendicular to c": 0.116}, "Te": {"c": 0.097, "perpendicular to c": 0.099}, "S": {"c": 0.1, "perpendicular to c": 0.098}}}, "ground_state": {"method": "r²SCAN", "program": "dft", "energy_above_hull_meV_per_atom": 68, "magnetic_order": "none"}, "notes_on_the_results": {"notes": ["The zone's boundary is listed only where a wave doubles the cell. The softest mode there has 65% of its kinetic energy on Te and 35% on Zn, and moves the atoms mostly perpendicular to c."]}, "run_times": {"this_property": ["r²SCAN single point, 21 runs: from 9 s (4 atoms, 256 k-points) to 24 s (8 atoms, 128 k-points) on 4 vCPUs (AMD EPYC), summing to 6.6 min.", "r²SCAN single point, 21 runs (16 atoms, 64 k-points): 10 to 17 s each on 16 vCPUs (AMD EPYC), summing to 4.7 min.", "r²SCAN DFPT permittivity and Born charges with their ground state (4 atoms, 256 k-points, 864-point k-mesh for the density and further k-points of its own for the field's response): 43 s on 4 vCPUs (AMD EPYC).", "phonopy, phonon spectrum and thermal properties from given force constants (4 atoms): 2 s on 4 vCPUs (AMD EPYC).", "phonopy, phonon density of states from given force constants (4 atoms): 2 s on 4 vCPUs (AMD EPYC).", "phonopy, phonon dispersion from given force constants (4 atoms): 2 s on 4 vCPUs (AMD EPYC).", "Together these used 1.8 vCPU-hours."]}}